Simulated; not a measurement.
{"formula": "MgCuAgAl", "space_group": "F-43m", "property": "orbital make-up of the electronic states", "method": {"name": "r²SCAN, with Löwdin's projections of the states", "program": "our DFT code", "known_error": "In our tests on 61 crystals, our DFT code and VASP agreed within 0.05 eV on a centre and 1 point on a share nine times in ten, but another choice of orbitals often changes a share by 10 to 60% of itself, and typically moves a centre by 0.1 eV, or by 0.3 for an early metal's d and 0.7 for a metal's p."}, "notes": ["Our DFT code projects the states on free atoms' orbitals, made orthogonal by Löwdin's method, and our own script averages over energy, so counts and shares are approximate.", "A shell's centre is the mean energy of the middle 80% of its filled states, over all its element's atoms, and its marks are the means around their 10% and 90% points. Its count includes its share of the bonds, so a formally empty shell has one too.", "Energies are from the Fermi level, and states are counted down to −12 eV, or −17 for Al 3p. A shell may have gaps between its marks, so its centre is a mean and needn't be a level. Weight in a distant band can pull a mark far out, and the centre too.", "Densities of states are of both spins, and are converged to about 5%, except beside narrow peaks and in dips. Those at the Fermi level are averaged over about 0.1 eV, so beside a steep edge they take in its tail.", "The rest of the states lies in shells that aren't named, such as most elements' outer s, or in no orbital, as between the atoms. Most metals' empty p shells aren't projected on, so their neighbours' counts and shares take in part of that weight."], "structure": {"cell": {"a": 6.266}, "sites": [["Mg", "4a", 0, 0, 0], ["Cu", "4c", 0.25, 0.25, 0.25], ["Ag", "4d", 0.75, 0.75, 0.75], ["Al", "4b", 0.5, 0.5, 0.5]], "relaxed_in": "r²SCAN", "starting_structure": "a calculated one from the Open Quantum Materials Database"}, "values": {"filled_shells": {"Cu 3d": {"electrons_per_atom": 9.8, "centre_eV": -3.55, "lower_mark_eV": -4.2, "upper_mark_eV": -2.9}, "Ag 4d": {"electrons_per_atom": 9.8, "centre_eV": -6.14, "lower_mark_eV": -6.8, "upper_mark_eV": -4.9}, "Al 3p": {"electrons_per_atom": 3.2, "centre_eV": -3.39, "lower_mark_eV": -6.9, "upper_mark_eV": -0.7}}, "states_at_the_fermi_level_per_eV_per_atom": 0.2, "mean_states_per_eV_per_atom_in_ranges_from_the_fermi_level": {"−1.5 to 0 eV": 0.26, "−0.3 to 0 eV": 0.22, "0 to 0.3 eV": 0.2, "0 to 1.5 eV": 0.22}, "shares_at_the_fermi_level_percent": {"Al 3p": 50, "Cu 3d": 7, "Ag 4d": 5, "the rest": 39}, "states_at_the_fermi_level_per_eV_per_atom_of_its_element": {"Cu 3d": 0.054, "Ag 4d": 0.038, "Al 3p": 0.4}}, "ground_state": {"method": "r²SCAN", "program": "our DFT code", "energy_above_hull_meV_per_atom": 84, "magnetic_order": "none"}, "notes_on_the_results": {"notes": ["Within 1.5 eV of the Fermi level the density of states, per eV and atom and averaged over about 0.1 eV, is highest (0.32) at the lower end of that range. Within 1.5 eV of the Fermi level it is lowest (0.20) at the Fermi level."]}, "run_times": {"this_property": ["Our DFT code, r²SCAN single point with density of states (4 atoms, 10×10×10 k-mesh, 18×18×18 k-mesh for the density of states): 18 s on 4 vCPUs (Intel Xeon)."]}}